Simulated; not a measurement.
{"material": "amorphous Si₀.₈Nb₀.₂O₂.₁ on SiGe₃", "family": "amorphous insulators on silicon, germanium and other cubic channels", "design": {"channel": "SiGe3", "host": "Si", "guest": "Nb", "share": 0.2, "nitrogen": 0}, "what": "one periodic stack of amorphous Si₀.₈Nb₀.₂O₂.₁ and SiGe₃(001), with two interfaces", "formula": "Nb8Ge64O100Si56", "method": "A stack is periodic, with two abrupt interfaces on SiGe₃(001), and has no native oxide, interlayer, hydrogen or fixed charge. The insulator has just enough extra anions to take the electrons of the faces' cut bonds. The channel is an unstrained, ordered cell of eight atoms, and not a random alloy. The insulator was melted and quenched between the faces by the learned potential PET-MAD, with every mass set to 25 u, under restraints that keep the channel whole, its back bonds free of anions, the anions apart and the film unpolarised. Then r²SCAN relaxed it for up to about eight steps at one k-point, with the channel's inner planes held, and lined up the two sides by the potentials at their atoms. The insulator's edges are medians over 6 cells of the glass alone, which PET-MAD quenched and r²SCAN relaxed. They are from PBE0 with 1/ε∞ of exact exchange, in one snapshot of PET-MAD's zero-point and 300 K vibrations. The channel's edges are HSE06's at r²SCAN's lattice, with the valence edge raised as spin–orbit coupling raises r²SCAN's. The code is our DFT code, but for the channel's lattice and spin–orbit shift and the glass's ε∞, which are VASP's.", "check_against_measurements": {"summary": "This method failed its check, against internal photoemission from one group on 12 channels and photoemission from seven groups on silicon. Between channels, a change in the insulator's conduction edge over the channel's valence edge was 0.68 eV off (root mean square), where 0.5 was allowed and predicting no change gives 0.70. A change of insulator was 0.69 eV off for electrons, against 0.64, and 0.87 for holes, against 0.92. Without silica, both were about twice as far off as predicting no change. Against internal photoemission, the conduction edges of insulators other than silica lay 0.5 eV too low on silicon, on average, and 0.5 eV too high on germanium. Barriers for holes were 0.7 eV too high on average, and Al₂O₃'s and HfO₂'s on silicon 0.9 to 2.3 eV too high. Nine of the alloy channels weren't compared, SiGe among them. The channel's gap, which the barrier for electrons subtracts, is unchecked, as are the density, the permittivity and the bonds.", "properties": {}}, "caveats": ["The potential feels no long-range field, and it sets where the ions near the interface end up, and so the interface's dipole. Melting eight pairs again in r²SCAN moved their mean barriers by up to 0.7 eV, and the standard errors leave that out.", "A stack has a gap if r²SCAN gives it over 0.3 eV at its one k-point. The others are averaged in, and the mean is unsound if they are the majority.", "By our own rule, a cell is partly crystallised if its cations' strongest Bragg peak is over half a perfect crystal's. Glassy ones have 0.15 to 0.4 of it, and some lie between.", "The hybrid's gaps of these glasses can miss those of real films by about 2 eV either way. Silica's is 9.9 eV against a measured 8.9 (Afanas'ev and Stesmans, 2000)."], "this_stack": {"electron_barrier_ev": 1.008, "hole_barrier_ev": 5.707, "r2scan_gap_at_one_k_point_ev": 0.46}, "mean_of_all_stacks": {"electron_barrier_ev": 2.147, "hole_barrier_ev": 4.56, "percent_with_a_gap": 80.0}, "partly_crystallised": false, "strongest_bragg_peak_of_the_cations": 0.219, "mean_atom_of_the_channel_faces": {"bonds_to_insulator_anions": 2.0, "bonds_to_insulator_cations": 0.062, "bonds_along_the_face": 0.0, "share_with_under_four_bonds": 0.062}, "largest_force_left_ev_angstrom": 0.135, "quench_ps": 13.8, "structure_from_learned_potential": {"lattice_angstrom": [[11.229, 0.0, 0.0], [0.0, 11.229, 0.0], [0.0, 0.0, 31.953]], "sites_fractional": [["Ge", 0.0205, 0.0376, 0.4375], ["Ge", 0.2279, 0.2529, 0.4407], ["Ge", 0.0206, 0.5197, 0.428], ["Ge", 0.2292, 0.7463, 0.4283], ["Ge", 0.4988, 0.9894, 0.4333], ["Ge", 0.7666, 0.2792, 0.4315], ["Ge", 0.532, 0.5293, 0.4357], ["Ge", 0.7395, 0.7409, 0.4393], ["Ge", 0.3773, 0.1404, 0.398], ["Ge", 0.3829, 0.6312, 0.3938], ["Ge", 0.8772, 0.133, 0.392], ["Ge", 0.8707, 0.6321, 0.3926], ["Si", 0.1299, 0.3758, 0.3899], ["Si", 0.1245, 0.8956, 0.3924], ["Si", 0.6285, 0.3883, 0.3909], ["Si", 0.6356, 0.8772, 0.3924], ["Si", 0.2565, 0.0098, 0.3523], ["Si", 0.2562, 0.5032, 0.3517], ["Si", 0.754, 0.0034, 0.3512], ["Si", 0.7531, 0.5045, 0.3498], ["Ge", 0.0037, 0.2531, 0.3492], ["Ge", 0.002, 0.7597, 0.3516], ["Ge", 0.5031, 0.2573, 0.3518], ["Ge", 0.5066, 0.7554, 0.3505], ["Ge", 0.1264, 0.1236, 0.3075], ["Ge", 0.3736, 0.3764, 0.3075], ["Ge", 0.1264, 0.6236, 0.3075], ["Ge", 0.3736, 0.8764, 0.3075], ["Ge", 0.6264, 0.1236, 0.3075], ["Ge", 0.8736, 0.3764, 0.3075], ["Ge", 0.6264, 0.6236, 0.3075], ["Ge", 0.8736, 0.8764, 0.3075], ["Ge", 0.0014, 0.9986, 0.2626], ["Ge", 0.2486, 0.2514, 0.2626], ["Ge", 0.0014, 0.4986, 0.2626], ["Ge", 0.2486, 0.7514, 0.2626], ["Ge", 0.5014, 0.9986, 0.2626], ["Ge", 0.7486, 0.2514, 0.2626], ["Ge", 0.5014, 0.4986, 0.2626], ["Ge", 0.7486, 0.7514, 0.2626], ["Ge", 0.3736, 0.1236, 0.2187], ["Ge", 0.3736, 0.6236, 0.2187], ["Ge", 0.8736, 0.1236, 0.2187], ["Ge", 0.8736, 0.6236, 0.2187], ["Si", 0.1264, 0.3764, 0.2187], ["Si", 0.1264, 0.8764, 0.2187], ["Si", 0.6264, 0.3764, 0.2187], ["Si", 0.6264, 0.8764, 0.2187], ["Si", 0.2486, 0.9986, 0.1757], ["Si", 0.2486, 0.4986, 0.1757], ["Si", 0.7486, 0.9986, 0.1757], ["Si", 0.7486, 0.4986, 0.1757], ["Ge", 0.0014, 0.2514, 0.1757], ["Ge", 0.0014, 0.7514, 0.1757], ["Ge", 0.5014, 0.2514, 0.1757], ["Ge", 0.5014, 0.7514, 0.1757], ["Ge", 0.1264, 0.1236, 0.1318], ["Ge", 0.3736, 0.3764, 0.1318], ["Ge", 0.1264, 0.6236, 0.1318], ["Ge", 0.3736, 0.8764, 0.1318], ["Ge", 0.6264, 0.1236, 0.1318], ["Ge", 0.8736, 0.3764, 0.1318], ["Ge", 0.6264, 0.6236, 0.1318], ["Ge", 0.8736, 0.8764, 0.1318], ["Ge", 0.002, 0.9948, 0.0863], ["Ge", 0.254, 0.2461, 0.0838], ["Ge", 0.0061, 0.4877, 0.0846], ["Ge", 0.2462, 0.7555, 0.0884], ["Ge", 0.5065, 0.9909, 0.0867], ["Ge", 0.7434, 0.258, 0.0836], ["Ge", 0.5001, 0.4954, 0.0853], ["Ge", 0.7526, 0.7426, 0.0833], ["Ge", 0.3909, 0.1212, 0.0418], ["Ge", 0.3577, 0.6171, 0.0467], ["Ge", 0.8537, 0.1013, 0.0457], ["Ge", 0.8803, 0.6081, 0.0386], ["Si", 0.1262, 0.362, 0.0374], ["Si", 0.138, 0.8835, 0.0419], ["Si", 0.612, 0.3801, 0.0335], ["Si", 0.618, 0.8603, 0.0398], ["Si", 0.2863, 0.9823, 0.9988], ["Si", 0.2263, 0.5188, 0.999], ["Si", 0.716, 0.9988, 0.9965], ["Si", 0.7655, 0.5516, 0.9755], ["Ge", 0.9809, 0.2191, 0.0024], ["Ge", 0.0327, 0.7284, 0.0053], ["Ge", 0.5145, 0.225, 0.9878], ["Ge", 0.4599, 0.7517, 0.9983], ["O", 0.8925, 0.4106, 0.8036], ["Si", 0.3932, 0.3187, 0.5979], ["O", 0.1343, 0.6243, 0.4135], ["Si", 0.4153, 0.8214, 0.7885], ["O", 0.863, 0.1152, 0.6857], ["Si", 0.3786, 0.5793, 0.9269], ["O", 0.2019, 0.7512, 0.4822], ["Si", 0.2814, 0.7045, 0.5209], ["O", 0.0562, 0.6848, 0.8731], ["O", 0.8988, 0.0519, 0.7855], ["O", 0.2477, 0.2579, 0.7787], ["Nb", 0.5325, 0.4325, 0.8467], ["Si", 0.8615, 0.7877, 0.7086], ["O", 0.5532, 0.9642, 0.4863], ["Si", 0.3595, 0.4321, 0.5082], ["Si", 0.8285, 0.3302, 0.9298], ["Nb", 0.2038, 0.9522, 0.8461], ["O", 0.992, 0.8603, 0.8265], ["O", 0.0169, 0.1191, 0.9601], ["Si", 0.3786, 0.6212, 0.7283], ["O", 0.7434, 0.2303, 0.7564], ["O", 0.2879, 0.7069, 0.7038], ["O", 0.1221, 0.1453, 0.4581], ["O", 0.3653, 0.9123, 0.4541], ["Si", 0.1308, 0.0991, 0.9304], ["Si", 0.0858, 0.8117, 0.5761], ["O", 0.7282, 0.2342, 0.9143], ["Si", 0.7724, 0.6009, 0.6546], ["Si", 0.2048, 0.2633, 0.6564], ["O", 0.446, 0.4997, 0.891], ["O", 0.3154, 0.4866, 0.9596], ["O", 0.443, 0.6933, 0.766], ["Si", 0.8802, 0.8938, 0.5126], ["O", 0.4766, 0.3858, 0.6321], ["O", 0.5635, 0.9873, 0.5773], ["O", 0.6033, 0.5767, 0.823], ["O", 0.4345, 0.9119, 0.747], ["O", 0.7845, 0.688, 0.6127], ["O", 0.4474, 0.1819, 0.7303], ["O", 0.1636, 0.0591, 0.8118], ["Si", 0.833, 0.8003, 0.9422], ["O", 0.6545, 0.4883, 0.0001], ["Si", 0.6549, 0.1808, 0.8749], ["O", 0.2675, 0.3386, 0.4856], ["O", 0.2806, 0.8324, 0.8062], ["O", 0.1973, 0.1211, 0.6478], ["O", 0.6329, 0.6352, 0.4575], ["O", 0.1308, 0.6177, 0.9818], ["Si", 0.0754, 0.3268, 0.8842], ["Nb", 0.3581, 0.3189, 0.7507], ["O", 0.357, 0.9983, 0.866], ["O", 0.4028, 0.3824, 0.5529], ["O", 0.8159, 0.7893, 0.4849], ["O", 0.7097, 0.4131, 0.8541], ["Nb", 0.7639, 0.5228, 0.8154], ["O", 0.9376, 0.3196, 0.8972], ["O", 0.6992, 0.1696, 0.5577], ["O", 0.6812, 0.0162, 0.7733], ["Si", 0.9119, 0.621, 0.6013], ["O", 0.7889, 0.4712, 0.9333], ["O", 0.2813, 0.3159, 0.6944], ["O", 0.5079, 0.8671, 0.8244], ["O", 0.1215, 0.9332, 0.6008], ["O", 0.8973, 0.5306, 0.6417], ["O", 0.0738, 0.9215, 0.7517], ["O", 0.9336, 0.9924, 0.4805], ["O", 0.8689, 0.3062, 0.9772], ["Si", 0.2179, 0.9832, 0.6351], ["O", 0.1998, 0.9055, 0.6767], ["O", 0.4736, 0.4456, 0.4774], ["O", 0.4686, 0.6725, 0.9487], ["O", 0.2105, 0.5626, 0.8276], ["O", 0.0806, 0.3031, 0.8341], ["Si", 0.9552, 0.9196, 0.7813], ["O", 0.1228, 0.4609, 0.8936], ["O", 0.7271, 0.3966, 0.5227], ["O", 0.8585, 0.3949, 0.4522], ["Nb", 0.9423, 0.2522, 0.7015], ["O", 0.7497, 0.168, 0.8359], ["O", 0.8083, 0.8922, 0.6802], ["O", 0.6271, 0.1026, 0.9825], ["O", 0.9035, 0.2694, 0.526], ["O", 0.4622, 0.389, 0.795], ["Si", 0.9374, 0.7498, 0.8561], ["O", 0.2077, 0.747, 0.5612], ["Si", 0.4888, 0.0022, 0.845], ["Si", 0.7528, 0.2524, 0.5223], ["Si", 0.7121, 0.3566, 0.7333], ["Nb", 0.8969, 0.4339, 0.5138], ["O", 0.4828, 0.0888, 0.8039], ["Si", 0.4234, 0.9118, 0.5027], ["Si", 0.0173, 0.3504, 0.7929], ["O", 0.4604, 0.5454, 0.6963], ["O", 0.7143, 0.2005, 0.4766], ["Si", 0.7541, 0.0218, 0.6714], ["O", 0.8617, 0.6583, 0.8269], ["O", 0.0222, 0.711, 0.6044], ["O", 0.7524, 0.0376, 0.6214], ["O", 0.7708, 0.9246, 0.9563], ["O", 0.6279, 0.0445, 0.6936], ["O", 0.2438, 0.0616, 0.9588], ["O", 0.4329, 0.1811, 0.5906], ["Si", 0.7003, 0.0325, 0.5748], ["O", 0.5919, 0.0483, 0.8769], ["O", 0.2722, 0.6464, 0.9008], ["Si", 0.1633, 0.5883, 0.8752], ["O", 0.0888, 0.4507, 0.7669], ["O", 0.1135, 0.9935, 0.8958], ["O", 0.4093, 0.7761, 0.5196], ["O", 0.5448, 0.2707, 0.865], ["O", 0.0004, 0.2489, 0.7554], ["O", 0.0617, 0.2949, 0.6643], ["O", 0.7829, 0.9536, 0.5439], ["Si", 0.5426, 0.4518, 0.6705], ["Si", 0.77, 0.1178, 0.79], ["O", 0.351, 0.9716, 0.6159], ["O", 0.9116, 0.5466, 0.5579], ["O", 0.9673, 0.7891, 0.9592], ["O", 0.9988, 0.7597, 0.6925], ["O", 0.6539, 0.5233, 0.6514], ["O", 0.2549, 0.3223, 0.6134], ["O", 0.7489, 0.6868, 0.9563], ["O", 0.8646, 0.8278, 0.7571], ["O", 0.3685, 0.0077, 0.5355], ["O", 0.5937, 0.3533, 0.7038], ["O", 0.8491, 0.801, 0.8912], ["O", 0.9925, 0.8408, 0.5386], ["O", 0.301, 0.5628, 0.5162], ["O", 0.7825, 0.6701, 0.699], ["Nb", 0.5306, 0.0477, 0.747], ["Si", 0.1777, 0.5558, 0.7791], ["O", 0.7096, 0.4764, 0.7598], ["Si", 0.4293, 0.0401, 0.581], ["O", 0.3661, 0.8725, 0.9805], ["O", 0.1562, 0.2265, 0.9066], ["O", 0.1253, 0.6783, 0.7614], ["Nb", 0.1431, 0.7992, 0.7183], ["O", 0.0227, 0.5089, 0.4838], ["O", 0.2982, 0.5154, 0.7516], ["O", 0.8251, 0.3672, 0.6995]]}, "structure_after_r2scan": {"lattice_angstrom": [[11.229, 0.0, 0.0], [0.0, 11.229, 0.0], [0.0, 0.0, 31.953]], "sites_fractional": [["Ge", 0.0205, 0.0396, 0.4402], ["Ge", 0.2256, 0.2523, 0.442], ["Ge", 0.0205, 0.5193, 0.4306], ["Ge", 0.226, 0.7487, 0.4311], ["Ge", 0.4954, 0.9889, 0.435], ["Ge", 0.7572, 0.2782, 0.4341], ["Ge", 0.5305, 0.532, 0.4381], ["Ge", 0.7357, 0.7407, 0.4408], ["Ge", 0.3771, 0.1414, 0.3996], ["Ge", 0.3805, 0.634, 0.3963], ["Ge", 0.8754, 0.1347, 0.3949], ["Ge", 0.8701, 0.6316, 0.3948], ["Si", 0.1267, 0.3751, 0.3916], ["Si", 0.1222, 0.896, 0.3944], ["Si", 0.624, 0.3894, 0.3925], ["Si", 0.6322, 0.8774, 0.394], ["Si", 0.2554, 0.0085, 0.353], ["Si", 0.2552, 0.5027, 0.3526], ["Si", 0.7533, 0.0034, 0.352], ["Si", 0.7528, 0.5035, 0.3505], ["Ge", 0.0025, 0.2522, 0.3497], ["Ge", 0.0014, 0.7591, 0.3521], ["Ge", 0.502, 0.257, 0.3517], ["Ge", 0.5056, 0.7538, 0.3509], ["Ge", 0.1264, 0.1236, 0.3075], ["Ge", 0.3736, 0.3764, 0.3075], ["Ge", 0.1264, 0.6236, 0.3075], ["Ge", 0.3736, 0.8764, 0.3075], ["Ge", 0.6264, 0.1236, 0.3075], ["Ge", 0.8736, 0.3764, 0.3075], ["Ge", 0.6264, 0.6236, 0.3075], ["Ge", 0.8736, 0.8764, 0.3075], ["Ge", 0.0014, 0.9986, 0.2626], ["Ge", 0.2486, 0.2514, 0.2626], ["Ge", 0.0014, 0.4986, 0.2626], ["Ge", 0.2486, 0.7514, 0.2626], ["Ge", 0.5014, 0.9986, 0.2626], ["Ge", 0.7486, 0.2514, 0.2626], ["Ge", 0.5014, 0.4986, 0.2626], ["Ge", 0.7486, 0.7514, 0.2626], ["Ge", 0.3736, 0.1236, 0.2187], ["Ge", 0.3736, 0.6236, 0.2187], ["Ge", 0.8736, 0.1236, 0.2187], ["Ge", 0.8736, 0.6236, 0.2187], ["Si", 0.1264, 0.3764, 0.2187], ["Si", 0.1264, 0.8764, 0.2187], ["Si", 0.6264, 0.3764, 0.2187], ["Si", 0.6264, 0.8764, 0.2187], ["Si", 0.2486, 0.9986, 0.1757], ["Si", 0.2486, 0.4986, 0.1757], ["Si", 0.7486, 0.9986, 0.1757], ["Si", 0.7486, 0.4986, 0.1757], ["Ge", 0.0014, 0.2514, 0.1757], ["Ge", 0.0014, 0.7514, 0.1757], ["Ge", 0.5014, 0.2514, 0.1757], ["Ge", 0.5014, 0.7514, 0.1757], ["Ge", 0.1264, 0.1236, 0.1318], ["Ge", 0.3736, 0.3764, 0.1318], ["Ge", 0.1264, 0.6236, 0.1318], ["Ge", 0.3736, 0.8764, 0.1318], ["Ge", 0.6264, 0.1236, 0.1318], ["Ge", 0.8736, 0.3764, 0.1318], ["Ge", 0.6264, 0.6236, 0.1318], ["Ge", 0.8736, 0.8764, 0.1318], ["Ge", 0.0018, 0.9949, 0.0878], ["Ge", 0.255, 0.2446, 0.0851], ["Ge", 0.0073, 0.4862, 0.0858], ["Ge", 0.2469, 0.7552, 0.0895], ["Ge", 0.5049, 0.9931, 0.0872], ["Ge", 0.743, 0.258, 0.0844], ["Ge", 0.5019, 0.4935, 0.0872], ["Ge", 0.7531, 0.7419, 0.0847], ["Ge", 0.3939, 0.1276, 0.0425], ["Ge", 0.3616, 0.6166, 0.049], ["Ge", 0.8539, 0.0999, 0.0473], ["Ge", 0.8816, 0.6082, 0.0412], ["Si", 0.1272, 0.3599, 0.0387], ["Si", 0.137, 0.8844, 0.0439], ["Si", 0.6068, 0.3739, 0.036], ["Si", 0.6185, 0.8598, 0.042], ["Si", 0.2857, 0.985, 0.0031], ["Si", 0.227, 0.5195, 0.0032], ["Si", 0.7169, 0.9976, 0.9998], ["Si", 0.7615, 0.5511, 0.981], ["Ge", 0.9801, 0.2184, 0.005], ["Ge", 0.0319, 0.7296, 0.009], ["Ge", 0.5168, 0.2255, 0.9856], ["Ge", 0.4603, 0.7535, 0.0016], ["O", 0.8814, 0.4033, 0.805], ["Si", 0.3893, 0.3196, 0.5987], ["O", 0.1409, 0.6177, 0.4216], ["Si", 0.415, 0.82, 0.7902], ["O", 0.8566, 0.1174, 0.6883], ["Si", 0.3761, 0.5809, 0.9301], ["O", 0.1981, 0.7602, 0.4855], ["Si", 0.2773, 0.7069, 0.5229], ["O", 0.0521, 0.6821, 0.877], ["O", 0.8946, 0.0486, 0.7886], ["O", 0.2488, 0.263, 0.7846], ["Nb", 0.5276, 0.4331, 0.8495], ["Si", 0.8592, 0.7865, 0.7115], ["O", 0.5489, 0.9646, 0.4889], ["Si", 0.3565, 0.4352, 0.5089], ["Si", 0.8242, 0.3304, 0.9336], ["Nb", 0.2042, 0.9511, 0.8491], ["O", 0.9845, 0.8583, 0.8301], ["O", 0.0136, 0.1178, 0.9623], ["Si", 0.3744, 0.6174, 0.7311], ["O", 0.7383, 0.229, 0.7587], ["O", 0.2851, 0.704, 0.7066], ["O", 0.1227, 0.145, 0.4621], ["O", 0.3599, 0.9156, 0.4568], ["Si", 0.129, 0.0975, 0.9333], ["Si", 0.0809, 0.8083, 0.5785], ["O", 0.7282, 0.2327, 0.9161], ["Si", 0.7667, 0.6037, 0.6567], ["Si", 0.1996, 0.2615, 0.6583], ["O", 0.4439, 0.5004, 0.8943], ["O", 0.3147, 0.4887, 0.9632], ["O", 0.4401, 0.69, 0.7686], ["Si", 0.8782, 0.8942, 0.5139], ["O", 0.4716, 0.3857, 0.6341], ["O", 0.5614, 0.9886, 0.5816], ["O", 0.5996, 0.5784, 0.8267], ["O", 0.4344, 0.9097, 0.749], ["O", 0.779, 0.6947, 0.6164], ["O", 0.4459, 0.1855, 0.7344], ["O", 0.1622, 0.0612, 0.8163], ["Si", 0.8318, 0.7976, 0.9458], ["O", 0.6504, 0.4916, 0.0063], ["Si", 0.6532, 0.1813, 0.8768], ["O", 0.2666, 0.3403, 0.4869], ["O", 0.2808, 0.8336, 0.8081], ["O", 0.1889, 0.1191, 0.6514], ["O", 0.6317, 0.6357, 0.4617], ["O", 0.1314, 0.6185, 0.987], ["Si", 0.072, 0.3258, 0.8869], ["Nb", 0.3534, 0.3215, 0.7533], ["O", 0.3572, 0.997, 0.8688], ["O", 0.3944, 0.3863, 0.555], ["O", 0.8144, 0.7908, 0.4863], ["O", 0.705, 0.4136, 0.8567], ["Nb", 0.7574, 0.5211, 0.8171], ["O", 0.9362, 0.3269, 0.9022], ["O", 0.6987, 0.1704, 0.5623], ["O", 0.6765, 0.0144, 0.7756], ["Si", 0.9037, 0.6244, 0.6024], ["O", 0.7804, 0.4695, 0.9386], ["O", 0.2701, 0.3096, 0.6986], ["O", 0.5066, 0.8645, 0.8268], ["O", 0.1188, 0.9279, 0.6048], ["O", 0.8885, 0.5316, 0.6429], ["O", 0.0714, 0.9192, 0.7557], ["O", 0.9376, 0.9952, 0.4849], ["O", 0.8641, 0.304, 0.9809], ["Si", 0.2154, 0.9826, 0.6373], ["O", 0.2019, 0.9077, 0.6804], ["O", 0.4755, 0.4494, 0.4812], ["O", 0.4653, 0.6751, 0.9514], ["O", 0.2083, 0.5651, 0.8306], ["O", 0.0703, 0.3012, 0.8369], ["Si", 0.9511, 0.9162, 0.7843], ["O", 0.1253, 0.458, 0.896], ["O", 0.7158, 0.3951, 0.5278], ["O", 0.8425, 0.3994, 0.4559], ["Nb", 0.9395, 0.2534, 0.7029], ["O", 0.7466, 0.1678, 0.8376], ["O", 0.8043, 0.8943, 0.6857], ["O", 0.6301, 0.1016, 0.985], ["O", 0.8971, 0.2756, 0.5295], ["O", 0.4595, 0.3895, 0.7976], ["Si", 0.9335, 0.7461, 0.8592], ["O", 0.202, 0.7422, 0.5643], ["Si", 0.4879, 0.0006, 0.8468], ["Si", 0.7471, 0.2536, 0.5255], ["Si", 0.7088, 0.3549, 0.7351], ["Nb", 0.8841, 0.4377, 0.5144], ["O", 0.4807, 0.0858, 0.8056], ["Si", 0.4187, 0.9134, 0.5043], ["Si", 0.0093, 0.3485, 0.7952], ["O", 0.4541, 0.5309, 0.702], ["O", 0.7109, 0.1988, 0.4804], ["Si", 0.7512, 0.0213, 0.6728], ["O", 0.8602, 0.6515, 0.8306], ["O", 0.0167, 0.7103, 0.6085], ["O", 0.7536, 0.03, 0.6232], ["O", 0.7737, 0.9234, 0.96], ["O", 0.625, 0.0454, 0.6954], ["O", 0.2403, 0.0634, 0.963], ["O", 0.431, 0.1824, 0.5935], ["Si", 0.6987, 0.0314, 0.5763], ["O", 0.5899, 0.0486, 0.8789], ["O", 0.2682, 0.6466, 0.9043], ["Si", 0.161, 0.5875, 0.8782], ["O", 0.0798, 0.4542, 0.7719], ["O", 0.116, 0.9898, 0.8993], ["O", 0.4042, 0.7801, 0.5236], ["O", 0.5424, 0.2717, 0.8678], ["O", 0.9989, 0.2485, 0.7569], ["O", 0.0571, 0.2973, 0.6656], ["O", 0.78, 0.9529, 0.5457], ["Si", 0.5391, 0.4485, 0.6722], ["Si", 0.766, 0.1161, 0.7916], ["O", 0.3495, 0.9764, 0.6192], ["O", 0.8994, 0.5543, 0.559], ["O", 0.9664, 0.7852, 0.962], ["O", 0.9969, 0.7609, 0.6959], ["O", 0.6445, 0.5314, 0.6554], ["O", 0.253, 0.3217, 0.6167], ["O", 0.7467, 0.6873, 0.962], ["O", 0.8618, 0.8228, 0.7606], ["O", 0.3655, 0.0096, 0.5382], ["O", 0.5959, 0.3479, 0.7036], ["O", 0.845, 0.7948, 0.8947], ["O", 0.9847, 0.8386, 0.5428], ["O", 0.2986, 0.5657, 0.518], ["O", 0.7807, 0.6688, 0.7021], ["Nb", 0.5277, 0.0481, 0.748], ["Si", 0.1716, 0.5578, 0.7824], ["O", 0.6974, 0.4728, 0.7624], ["Si", 0.4272, 0.0415, 0.5828], ["O", 0.3654, 0.8744, 0.9855], ["O", 0.1521, 0.2244, 0.9089], ["O", 0.1222, 0.6811, 0.7647], ["Nb", 0.1419, 0.8006, 0.7207], ["O", 0.0171, 0.505, 0.4867], ["O", 0.2909, 0.5153, 0.7554], ["O", 0.8266, 0.3719, 0.7042]]}, "definitions": "The barrier for holes is the channel's valence edge less the insulator's, and that for electrons is the insulator's conduction edge less the channel's. By our own rule, the glass's valence edge passes over one filled level for every 20 anions, which in oxides usually puts it 0.2 to 0.7 eV under the highest, and with nitrogen can put it further. Its conduction edge passes over up to as many empty levels that are spread over fewer than ten atoms.", "run_times": ["r²SCAN and HSE06 on the channel's crystal in our DFT code (8 atoms): 227 s on 16 vCPUs (AMD EPYC).", "melt, quench and vibrations of the glass with PET-MAD, 6 runs (124 atoms): 2,899 to 3,081 s each on 4 vCPUs (AMD EPYC).", "r²SCAN relaxation of the glass in our DFT code, 6 runs (124 atoms): 140 to 520 s each on 16 vCPUs (AMD EPYC, Intel Xeon).", "levels of the glass in our DFT code, once with HSE06 and twice with dielectric-dependent PBE0, 6 runs (124 atoms): 265 to 949 s each on 16 vCPUs (AMD EPYC, Intel Xeon).", "melt and quench of the insulator on the channel with PET-MAD, 10 runs (228 atoms): 927 to 2,066 s each on 16 vCPUs (AMD EPYC).", "r²SCAN relaxation of the stack in our DFT code, 10 runs (228 atoms): 238 to 492 s each on 16 vCPUs (Intel Xeon)."]}